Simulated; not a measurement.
{"formula": "Y2IrAgAl4", "space_group": "Amm2", "property": "orbital make-up of the electronic states", "method": {"name": "r²SCAN, with Löwdin's projections of the states", "program": "our DFT code", "known_error": "In our tests on 61 crystals, our DFT code and VASP agreed within 0.05 eV on a centre and 1 point on a share nine times in ten, but another choice of orbitals often changes a share by 10 to 60% of itself, and typically moves a centre by 0.1 eV, or by 0.3 for an early metal's d and 0.7 for a metal's p."}, "notes": ["Our DFT code projects the states on free atoms' orbitals, made orthogonal by Löwdin's method, and our own script averages over energy, so counts and shares are approximate.", "A shell's centre is the mean energy of the middle 80% of its filled states, over all its element's atoms, and its marks are the means around their 10% and 90% points. Its count includes its share of the bonds, so a formally empty shell has one too.", "Energies are from the Fermi level, and states are counted down to −12 eV, or −17 for Y 4d and Al 3p. A shell may have gaps between its marks, so its centre is a mean and needn't be a level. Weight in a distant band can pull a mark far out, and the centre too.", "Densities of states are of both spins, and are converged to about 5%, except beside narrow peaks and in dips. Those at the Fermi level are averaged over about 0.1 eV, so beside a steep edge they take in its tail.", "The rest of the states lies in shells that aren't named, such as most elements' outer s, or in no orbital, as between the atoms. Most metals' empty p shells aren't projected on, so their neighbours' counts and shares take in part of that weight.", "The d shell of Y is wide enough to take in part of the neighbours' states, so its weight in the filled states and at the Fermi level can be too high.", "These states are calculated without spin–orbit coupling, which would split Ir 5d."], "values": {"filled_shells": {"Y 4d": {"electrons_per_atom": 2.1, "centre_eV": -2.25, "lower_mark_eV": -6.0, "upper_mark_eV": -0.3}, "Ir 5d": {"electrons_per_atom": 8.2, "centre_eV": -2.9, "lower_mark_eV": -4.5, "upper_mark_eV": -1.3}, "Ag 4d": {"electrons_per_atom": 9.6, "centre_eV": -6.06, "lower_mark_eV": -6.7, "upper_mark_eV": -4.9}, "Al 3p": {"electrons_per_atom": 2.3, "centre_eV": -2.9, "lower_mark_eV": -6.6, "upper_mark_eV": -0.5}}, "states_at_the_fermi_level_per_eV_per_atom": 0.36, "mean_states_per_eV_per_atom_in_ranges_from_the_fermi_level": {"−1.5 to 0 eV": 0.56, "−0.3 to 0 eV": 0.48, "0 to 0.3 eV": 0.31, "0 to 1.5 eV": 0.37}, "shares_at_the_fermi_level_percent": {"Y 4d": 41, "Al 3p": 35, "Ir 5d": 11, "Ag 4d": 1, "the rest": 11}, "states_at_the_fermi_level_per_eV_per_atom_of_its_element": {"Y 4d": 0.6, "Ir 5d": 0.32, "Ag 4d": 0.042, "Al 3p": 0.25}}, "structure": {"cell": {"a": 6.953, "b": 4.27, "c": 10.383}, "sites": [["Y", "2a", 0, 0, 0], ["Y", "2b", 0.5, 0, 0.1412], ["Ir", "2a", 0, 0, 0.2796], ["Ag", "2b", 0.5, 0, 0.8585], ["Al", "4c", 0.1886, 0, 0.7154], ["Al", "4c", 0.2981, 0, 0.4244]], "relaxed_in": "r²SCAN", "starting_structure": "a calculated one from the Open Quantum Materials Database"}, "ground_state": {"method": "r²SCAN", "program": "our DFT code", "energy_above_hull_meV_per_atom": 61, "magnetic_order": "none"}, "notes_on_the_results": {"notes": ["Within 1.5 eV of the Fermi level the density of states, per eV and atom and averaged over about 0.1 eV, is highest (0.80) at the upper end of that range. Within 1.5 eV of the Fermi level it is lowest (0.25) at +0.55 eV."]}, "run_times": {"this_property": ["Our DFT code, r²SCAN single point with density of states (8 atoms, 405 k-points, 2,890-point k-mesh for the density of states): 42 s on 16 vCPUs (AMD EPYC)."]}}